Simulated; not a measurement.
{"material": "Fm-3m HfB₁₂(111) on Pm-3m FeNi₃(111)", "family": "joints between two conductors", "design": {"substrate": "FeNi3", "film": "HfB12", "fit": 1}, "method": "One abrupt interface between two stoichiometric slabs in vacuum, at 0 K, with the film strained to the substrate. Indices are on the axes of each space group's standard setting. Each crystal was relaxed beforehand in r²SCAN+rVV10 in VASP. The learned potential PET-MAD ranked its faces and endings, and with D3 chose the arrangement, and but for magnetic metals and some other magnets set the film's thinning and inner displacements and each slab's far face, which DFT holds as they are. r²SCAN+rVV10 in our DFT code (PAW, 480 eV, dipole correction) relaxed up to 6 Å on each side of the interface, and the same atoms of each slab alone, for up to three pairs of endings. The values are those of the pair with the highest work of separation less the cost of its two cuts, which is the potential's less what the bare slabs gain in DFT.", "check_against_measurements": {"summary": "The works were compared with published values for 30 pairs. The 6 pairs of solid elements, whose values rest on estimated surface energies, were 0.27 J/m² off (root mean square), but the 24 of a metal on a carbide, nitride or boride, mostly measured as liquid drops and then raised by 28% (the median by which the solid metals' calculated surface energies exceed their liquids' measured surface tensions), were 1.3 J/m² too high on average, and their differences hardly beat predicting none (1.15 against 1.26 J/m²). The work functions of 41 faces, nearly all of elements, were 0.31 eV off, and 0.11 eV too low on average. Works between other compounds, and the distance, are unchecked. About a fifth of the library was added after this comparison: most of its magnets, ordered alloys and semimetals, every crystal of over 24 atoms, and those with Pr, Nd or a noble gas.", "properties": {"work of separation": {"bar": "missed, with an error in a change of 1.18 J/m², against a bar of 0.45 and 1.44 for predicting no change", "least_change_taken_as_resolved": "1.45 J/m²"}, "contact potential": {"bar": "missed, with an error in a change of 0.41 eV, against a bar of 0.30 and 0.82 for predicting no change", "least_change_taken_as_resolved": "0.45 eV"}}}, "warnings": ["Nothing tests how far the two crystals would react in time, or whether this interface could be grown. Other faces, endings or oxygen contents can give very different values."], "substrate": {"formula": "FeNi3", "space_group": "Pm-3m", "lattice_lengths_A": [3.505, 3.505, 3.505], "face": "(111)", "cells_in_the_ending": 1, "outer_planes_before_relaxing": "FeNi₃, FeNi₃ at 2.0 Å", "on_the_relaxed_bare_face": "each element's outermost atom lies at a depth of 0.0 Å for Fe and 0.0 Å for Ni", "bare_work_function_eV": 5.16}, "film": {"formula": "HfB12", "space_group": "Fm-3m", "lattice_lengths_A": [7.364, 7.364, 7.364], "face": "(111)", "cells_in_the_ending": 1, "outer_planes_before_relaxing": "B₃, Hf at 0.7 Å, B₃ at 1.4 Å, B₆ at 2.8 Å", "on_the_relaxed_bare_face": "each element's outermost atom lies at a depth of 0.0 Å for B and 0.8 Å for Hf", "note": "The lattice lengths are the unstrained crystal's, and the bare levels the strained film's.", "bare_work_function_eV": 5.43}, "fit": "1 cell of HfB₁₂(111) on 1 of FeNi₃(111), with [01-1] along [10-1], in 21.3 Å² and 63 atoms; the film is strained by −4.8% and −4.8% in the plane and +0.9% along its normal", "values": {"work_of_separation_J_per_m2": 5.4, "shortest_distance_across_A": 2.07, "contact_potential_eV": 0.27}, "standard_errors": {"work_of_separation_J_per_m2": 0.14, "contact_potential_eV": 0.07, "shortest_distance_across_A": 0.03}, "definitions": {"work_of_separation_J_per_m2": "The energy to part the interface into two relaxed slabs, with the film still strained.", "shortest_distance_across_A": "The shortest distance between an atom of the substrate and one of the film.", "contact_potential_eV": "The film's work function less the substrate's, on the bare faces that join.", "standard_errors": "Rough allowances for tied endings, a field in a slab, charge in r²SCAN's bands or a semimetal's gap on the k-mesh. They aren't statistical, and leave out the method's own error."}, "search": ["the learned potential PET-MAD, with D3's dispersion, relaxed 32 placings of 2 pairs of endings, and has a work of separation of 5.97 J/m² for this one", "FeNi₃ ends, before relaxing and in one cell of its face, in FeNi₃, FeNi₃ at 2.0 Å", "HfB₁₂ ends, before relaxing and in one cell of its face, in B₃, Hf at 0.7 Å, B₃ at 1.4 Å, B₆ at 2.8 Å", "the potential has no spin, and was given Cr in place of Fe", "in the search, ferromagnetic FeNi₃ kept its bulk's structure throughout"], "other_endings": ["in the same DFT with HfB₁₂ ending in B₆, B₃ at 1.4 Å, Hf at 2.1 Å, B₃ at 2.8 Å, which ranks 0.16 J/m² behind: contact potential +0.42 eV and work of separation 5.12 J/m², with a bare work function of 5.57 eV for HfB₁₂ and B–Ni nearest across (its joined cell's furthest atom, of B, moved 0.58 Å)", "another pair of endings ties with the first, in this ranking or in the potential's alone, so its values could have come first"], "bonding": "shortest distance across 2.07 Å (B–Ni, the film's atom first); contacts within 1.17 times their covalent radii and 0.7 Å of both atoms' shortest: B–Ni 28.2 per nm² at 2.07 Å, B–Fe 14.1 per nm² at 2.42–2.43 Å", "structure": {"cell_A": [[4.956, 0.0, 0.0], [-2.478, 4.292, 0.0], [0.0, 0.0, 38.4]], "symbols": "Fe Ni Ni Ni Fe Ni Ni Ni Fe Ni Ni Ni Fe Ni Ni Ni Fe Ni Ni Ni Fe Ni Ni Ni B B B B B B B B B Hf B B B B B B B B B B B B Hf B B B B B B B B B B B B Hf B B B", "substrate_atoms": 24, "positions_from_the_learned_potential_A": [[2.48, 1.43, 7.41], [-1.24, 3.58, 7.41], [-0.0, 1.43, 7.41], [1.24, 3.58, 7.41], [0.0, 2.86, 9.44], [3.72, 0.72, 9.44], [2.48, 2.86, 9.44], [1.24, 0.72, 9.44], [0.0, 0.0, 11.46], [1.24, 2.15, 11.46], [2.48, -0.0, 11.46], [-1.24, 2.15, 11.46], [2.48, 1.43, 13.48], [-1.24, 3.58, 13.48], [-0.0, 1.43, 13.48], [1.24, 3.58, 13.48], [-0.0, 2.86, 15.51], [3.72, 0.72, 15.51], [2.48, 2.86, 15.51], [1.24, 0.72, 15.51], [0.0, 0.0, 17.53], [1.24, 2.15, 17.53], [2.48, -0.0, 17.53], [-1.24, 2.15, 17.53], [-1.25, 4.03, 30.37], [0.38, 1.22, 30.37], [2.84, 2.65, 30.68], [1.21, 2.63, 30.96], [3.71, 1.17, 30.69], [0.36, 4.09, 30.99], [0.04, 3.85, 29.2], [-0.91, 2.35, 29.29], [0.87, 2.39, 29.19], [0.0, 0.01, 28.23], [2.49, 0.44, 27.77], [3.34, 1.93, 27.79], [1.62, 1.93, 27.77], [1.63, 2.88, 26.3], [0.84, 4.27, 26.3], [0.8, 1.43, 26.3], [-0.8, 1.43, 26.3], [-0.84, 4.27, 26.3], [-1.64, 2.88, 26.3], [2.48, 2.41, 24.85], [1.62, 0.94, 24.86], [3.33, 0.94, 24.85], [-0.0, 2.86, 24.16], [2.48, 3.3, 23.47], [0.85, 0.49, 23.47], [4.1, 0.49, 23.47], [-0.84, 1.46, 22.01], [-1.64, 2.84, 22.01], [0.8, 4.29, 22.01], [-0.8, 4.29, 22.01], [1.64, 2.84, 22.01], [0.84, 1.45, 22.02], [0.0, 0.99, 20.54], [1.62, 3.8, 20.54], [-1.62, 3.8, 20.54], [2.48, 1.43, 20.08], [-0.0, 1.84, 19.09], [0.89, 3.38, 19.09], [-0.89, 3.38, 19.09]], "relaxed_positions_A": [[2.48, 1.43, 7.41], [-1.24, 3.58, 7.41], [0.0, 1.43, 7.41], [1.24, 3.58, 7.41], [0.0, 2.86, 9.44], [3.72, 0.72, 9.44], [2.48, 2.86, 9.44], [1.24, 0.72, 9.44], [0.0, 0.0, 11.46], [1.24, 2.15, 11.46], [2.48, 0.0, 11.46], [-1.24, 2.15, 11.46], [2.48, 1.43, 13.49], [-1.24, 3.58, 13.47], [0.0, 1.43, 13.47], [1.24, 3.58, 13.47], [0.0, 2.86, 15.49], [3.73, 0.71, 15.5], [2.48, 2.87, 15.5], [1.23, 0.71, 15.5], [0.0, -0.0, 17.57], [1.26, 2.13, 17.5], [2.48, 0.03, 17.5], [-1.26, 2.13, 17.5], [-1.25, 4.03, 30.39], [0.38, 1.22, 30.39], [2.84, 2.65, 30.7], [1.22, 2.63, 30.98], [3.71, 1.17, 30.71], [0.36, 4.09, 31.01], [0.04, 3.85, 29.22], [-0.91, 2.35, 29.31], [0.87, 2.39, 29.21], [0.01, 0.01, 28.25], [2.49, 0.44, 27.79], [3.34, 1.94, 27.8], [1.62, 1.93, 27.79], [1.64, 2.88, 26.32], [0.84, 4.27, 26.32], [0.8, 1.43, 26.32], [-0.8, 1.43, 26.32], [-0.84, 4.27, 26.32], [-1.64, 2.89, 26.32], [2.48, 2.42, 24.87], [1.62, 0.94, 24.87], [3.33, 0.94, 24.87], [-0.0, 2.86, 24.18], [2.47, 3.31, 23.47], [0.85, 0.5, 23.47], [4.09, 0.5, 23.48], [-0.84, 1.46, 22.02], [-1.64, 2.84, 22.01], [0.8, 4.29, 22.02], [-0.8, 4.29, 22.01], [1.64, 2.84, 22.01], [0.84, 1.46, 22.02], [-0.0, 0.99, 20.56], [1.62, 3.8, 20.56], [-1.62, 3.8, 20.55], [2.47, 1.44, 20.01], [-0.0, 1.87, 19.12], [0.86, 3.36, 19.12], [-0.86, 3.36, 19.12]], "largest_force_eV_per_A": 0.025}, "run_times": ["structure search with the learned potential PET-MAD and D3 (63 atoms): 230 s on 16 vCPUs (AMD EPYC).", "r²SCAN+rVV10 relaxation of a slab in our DFT code, 5 runs (24 to 63 atoms): 48 to 402 s each on 16 vCPUs (AMD EPYC, Intel Xeon).", "r²SCAN+rVV10 single point of a slab in our DFT code, 5 runs (24 to 63 atoms): 28 to 356 s each on 16 vCPUs (AMD EPYC, Intel Xeon)."]}